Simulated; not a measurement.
{"formula": "GeO2", "space_group": "P3_121", "property": "effective masses", "method": {"name": "r²SCAN without spin–orbit coupling or phonons, as the bare bands' conductivity masses, averaged over each edge's carriers at 300 K", "program": "The DFT code and BoltzTraP2 26.3.1"}, "notes": ["A carrier's mass is the harmonic mean over directions.", "The distance to the next band is the least at one k-point, among the states within 0.1 eV of the edge.", "The remaining notes are on the crystal's structure and ground state.", "A real form can lie above another if it is made at high pressure or temperature. DFT can also misrank two forms, as r²SCAN puts rutile above anatase, and hcp Co above bcc.", "The gap in r²SCAN is typically 20 to 30% too narrow, by our tests."], "caution": "Some of these results are doubtful; see the notes after them.", "structure": {"cell": {"a": 4.988, "c": 5.675}, "sites": [["Ge", "3a", 0.451, 0, "1/3"], ["O", "6c", 0.093, 0.6968, 0.4232]], "relaxed_in": "r²SCAN", "starting_structure": "a measured one from the Crystallography Open Database"}, "values": {"electron_mass_mₑ": 0.42, "electron_masses_by_direction_mₑ": {"in the ab plane": 0.44, "along c": 0.4}, "electron_density_of_states_mass_mₑ": 0.42, "effective_density_of_conduction_states_at_300_K_per_cm3": 6.8e+18, "conduction_bottom_at": "Γ", "distance_to_the_next_conduction_band_eV": 3.89, "hole_mass_mₑ": 8.1, "hole_masses_by_direction_mₑ": {"in the ab plane": 14, "along c": 4.4}, "hole_density_of_states_mass_mₑ": 24, "effective_density_of_valence_states_at_300_K_per_cm3": 3e+21, "valence_top_at": "K", "distance_to_the_next_valence_band_eV": 0.0}, "ground_state": {"method": "r²SCAN", "program": "dft", "energy_above_hull_meV_per_atom": 58, "magnetic_order": "none"}, "notes_on_the_results": {"notes": ["The remaining notes are on the crystal's structure and ground state.", "The crystal lies 58 meV per atom above another structure of this formula, one from the Materials Project in space group P4_2/mnm."], "on_the_method": {"known_error": "We have no test on bands as narrow as its holes', whose masses depend strongly on the functional, and whose real carriers often hop as small polarons, while in our tests the electrons' masses of 12 semiconductors were 8% off HSE06's."}}, "run_times": {"this_property": ["r²SCAN single point with band energies, 3 runs (9 atoms, 100 k-points): from 8 s (bands at 22 k-points) to 19 s (bands at 112 k-points) on 4 vCPUs (Intel Xeon), summing to 39 s.", "r²SCAN single point with band energies, 3 runs (9 atoms, 100 k-points): from 12 s (bands at 291 k-points) to 13 s (bands at 320 k-points) on 16 vCPUs (Intel Xeon), summing to 38 s.", "BoltzTraP2, band interpolation and Boltzmann transport (9 atoms, 6 bands, 447 irreducible k-points): 30 s on 4 vCPUs (AMD EPYC).", "Together these used 15 vCPU-minutes."]}}